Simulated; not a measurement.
{"formula": "PbPa2NpO8", "space_group": "I-4m2", "property": "band gap", "method": {"name": "HSE06, without phonons or spin–orbit coupling", "program": "dft", "known_error": "We have no test on such magnets, and in our tests on four magnetic dioxides of actinides HSE06 missed the measured gap by 0.3 eV on average."}, "notes": ["The least direct gap is taken within one spin.", "Spin–orbit coupling, which is left out, splits a partly filled f shell, and may change this gap markedly.", "Coordinates of k are in the reciprocal axes of the conventional cell.", "The remaining notes are on the crystal's structure and ground state.", "Few compounds of Pa have been made, so a missing competing phase is likelier than usual.", "A partly filled 5f shell has several states in r²SCAN, and a calculation can end in one that is up to 0.1 eV per atom above the lowest, with another gap and another ranking of the magnetic orders.", "The ground state's moments on neptunium are the spins alone, without the orbital moments that spin–orbit coupling brings. The real moments on neptunium, and their order, may be quite different, or they may vanish.", "r²SCAN puts the filled 5f levels of neptunium too high and the empty ones too low, so the real gap may be much wider than r²SCAN's, as it was by 1.5 to 2 eV in our tests of three dioxides.", "r²SCAN can choose the wrong magnetic order, or give one to a crystal that really has none."], "caution": "The crystal's structure or ground state is in some doubt; see the notes after the results.", "structure": {"cell": {"a": 5.496, "c": 10.858}, "sites": [["Pb", "2a", 0, 0, 0], ["Pa", "2b", 0, 0, 0.5], ["Pa", "2c", 0, 0.5, 0.25], ["Np", "2d", 0, 0.5, 0.75], ["O", "16j", 0.2302, 0.2378, 0.3694]], "relaxed_in": "r²SCAN", "starting_structure": "a calculated one from the Alexandria database"}, "values": {"band_gap_eV": 1.91, "gap_type": "indirect", "valence_top_at": "zone-boundary point k = (0.5, 0.5, 0.5)", "conduction_bottom_at": "Γ", "least_direct_gap_eV": 2.11, "least_direct_gap_at": "zone-boundary point k = (0.5, 0.5, 0)", "band_gap_with_spin_orbit_eV": null}, "ground_state": {"method": "r²SCAN", "program": "dft", "energy_above_hull_meV_per_atom": 29, "band_gap_eV": 0.8, "band_gap_with_spin_orbit_eV": 0.74, "magnetic_order": "ferromagnetic", "kind_of_order_is_decided_in_this_method": false}, "notes_on_the_results": {"notes": ["Both edges belong to the majority spin.", "HSE06 with spin–orbit coupling isn't set up here for magnets. The change that the coupling makes in r²SCAN would leave a gap of 1.85 eV, but what it does to this partly filled shell there needn't hold in HSE06.", "The remaining notes are on the crystal's structure and ground state.", "The magnetic order is undecided, since the lowest states are too close to rank with confidence.", "The gap depends on the order: in r²SCAN and on the same k-points, another state, with opposed spins and no net moment, has a gap that is 0.16 eV wider."]}, "run_times": {"this_property": ["HSE06 single point with band energies, 2 runs (12 atoms, 75 k-points, bands at 4 k-points, spin-polarised): 2.0 to 2.9 min each on 16 vCPUs (Intel Xeon).", "PBEsol+U single point, 2 runs (12 atoms, 16 k-points, spin-polarised): 12 to 13 s each on 4 vCPUs (Intel Xeon).", "PBEsol+U search for the lowest filling of the orbitals (12 atoms, 16 k-points, spin-polarised, light settings): 48 s on 4 vCPUs (Intel Xeon).", "Together these used 83 vCPU-minutes."]}}